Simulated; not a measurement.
{"series": "decomposition of an adsorbed fragment, as the face changes (reaction: SiH₂CH₃* → SiH₂* + CH₃*; crystal: Si; cover of the other sites: none; other atom's group: H)", "what_changes": "the face", "about": "These values are gathered from the members' own records, and the series may have further members that aren't given here. A pair of members is compared in the methods that have both. The methods disagree on it if two put it in opposite orders, each by more than any stated margin, and it's otherwise too close to tell if one is within that margin. Signs are counted likewise. A percentage is null where the mean size is within the margin. Agreement between methods doesn't show that they're right.", "quantities": [{"quantity": "the reaction energy, in eV", "methods_and_checks": ["Plane-wave PAW DFT on slabs in the DFT code, with no zero-point terms. A learned potential proposed the structures, r²SCAN+rVV10 converged them, and any other method is a single point on those. This sort of step missed our check against measurements. Against a barrier that we estimated from the measured lifetime of SiH₃ on Si(001) and an assumed prefactor, with zero-point terms added and the lowest of our mechanisms, r²SCAN+rVV10 was 0.34 eV too low (36% of its size). On the same structures the error was 0.34 eV (37%) in HSE06-D3(BJ), 0.53 eV (56%) in rev-vdW-DF2, 0.40 eV (43%) in RPBE. RPBE has no dispersion term, so can put a state that dispersion binds, as it does a large adsorbed molecule, far too high. The methods' agreement is therefore also counted without it."], "members": [{"member": "(001)-2×1 with rebonded SB steps, at two neighbouring rebonded atoms at a step's foot (Si–SiH₂CH₃ and Si–H)", "note": "Its own record lists a doubt. In one of its states a bare dimer is flat, and the methods disagree on what that costs.", "r²SCAN+rVV10": -0.73, "HSE06-D3(BJ)": -0.79, "rev-vdW-DF2": -0.69, "RPBE": -0.54}, {"member": "(001)-2×1, at the two atoms of one dimer (Si–SiH₂CH₃ and Si–H)", "note": "Its own record lists a doubt.", "r²SCAN+rVV10": -0.84, "HSE06-D3(BJ)": -0.79, "rev-vdW-DF2": -0.72, "RPBE": -0.68}], "agreement": {"margin": 0.03, "all methods but RPBE": {"on_each_member's_sign": {"agree": 2, "disagree": 0}, "on_each_pair's_order": {"agree": 0, "disagree": 0, "too_close_to_tell": 1}}, "all methods": {"on_each_member's_sign": {"agree": 2, "disagree": 0}, "on_each_pair's_order": {"agree": 0, "disagree": 0, "too_close_to_tell": 1}}, "HSE06-D3(BJ) against r²SCAN+rVV10": {"on_each_member's_sign": {"agree": 2, "disagree": 0}, "on_each_pair's_order": {"agree": 0, "disagree": 0, "too_close_to_tell": 1}, "mean_difference": -0.005, "mean_absolute_difference_as_percent_of_the_mean_size": 7.0, "mean_absolute_difference_in_changes_between_members_as_percent_of_their_mean_size": 100.0}, "rev-vdW-DF2 against r²SCAN+rVV10": {"on_each_member's_sign": {"agree": 2, "disagree": 0}, "on_each_pair's_order": {"agree": 0, "disagree": 0, "too_close_to_tell": 1}, "mean_difference": 0.08, "mean_absolute_difference_as_percent_of_the_mean_size": 10.2, "mean_absolute_difference_in_changes_between_members_as_percent_of_their_mean_size": 72.7}, "RPBE against r²SCAN+rVV10": {"on_each_member's_sign": {"agree": 2, "disagree": 0}, "on_each_pair's_order": {"agree": 1, "disagree": 0}, "mean_difference": 0.175, "mean_absolute_difference_as_percent_of_the_mean_size": 22.3, "mean_absolute_difference_in_changes_between_members_as_percent_of_their_mean_size": 27.3}}}]}